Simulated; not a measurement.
{"formula": "SrZnAl", "space_group": "Pnma", "property": "relaxed structure and formation energy", "method": {"name": "r²SCAN", "program": "dft", "known_error": "On alloys and other crystals with few anions or none in our tests, it missed measured formation enthalpies by 0.05 eV per atom and volumes by 1.5% on average. Its competing phases and elements may have used any of our builds. Put on one zero, their energies agreed within 0.13 meV per atom in nine of ten, but about one magnetic run in fifty ended in another state."}, "notes": ["The hull is built from a list of measured and predicted phases of these elements, in the same method. Most of those were relaxed by a learned potential and then loosely by DFT, which in a few left the potential's cell as it was.", "The states at the Fermi level are averaged over about 0.1 eV.", "The formation energy is relative to fcc Sr (ferromagnetic in r²SCAN, unlike the real metal; the moments lower that metal by about 8 meV per Sr atom), hcp Zn and fcc Al."], "structure": {"cell": {"a": 7.78, "b": 4.66, "c": 8.016}, "sites": [["Sr", "4c", 0.0051, 0.25, 0.1963], ["Zn", "4c", 0.3123, 0.25, 0.9117], ["Al", "4c", 0.1774, 0.25, 0.5822]], "relaxed_in": "r²SCAN", "before_relaxation": {"source": "a calculated one from the Alexandria database", "space_group": "Pnma", "cell": {"a": 7.817, "b": 4.715, "c": 8.001}, "sites": [["Sr", "4c", 0.0048, 0.25, 0.1979], ["Zn", "4c", 0.3111, 0.25, 0.9119], ["Al", "4c", 0.1806, 0.25, 0.5836]]}}, "values": {"formation_energy_eV_per_atom": -0.268, "energy_above_hull_meV_per_atom": 20, "cohesive_energy_eV_per_atom": 2.55, "band_gap_eV": 0.0, "states_at_fermi_level_per_eV_per_atom": 0.59, "unenhanced_sommerfeld_coefficient_mJ_per_K2_per_mol_of_atoms": 1.4, "density_g_per_cm3": 4.11, "volume_Å3_per_atom": 24.22, "magnetic_order": "none", "dimensions_of_bonding": 3, "is_polar": false, "nearest_neighbours_Å": {"Zn–Al": 2.7, "Sr–Zn": 3.23}, "neighbours": {"Sr": "6 Zn at 3.23 to 3.50 Å, 6 Al at 3.26 to 3.52 Å and 4 Sr (2 at 3.92 and 2 at 3.98 Å)", "Zn": "4 Al (2 at 2.70 and 2 at 2.84 Å) and 6 Sr at 3.23 to 3.50 Å", "Al": "4 Zn (2 at 2.70 and 2 at 2.84 Å) and 6 Sr at 3.26 to 3.52 Å"}, "shortest_distances_of_other_pairs_Å": {"Al–Al": 3.85, "Zn–Zn": 4.0}, "lowest_mixture_of_other_formulas": [{"formula": "Sr2Zn2Al", "space_group": "Immm", "share_of_atoms": 0.463, "formation_energy_eV_per_atom": -0.257, "structure_is_from": "Alexandria"}, {"formula": "SrZn2Al2", "space_group": "I4/mmm", "share_of_atoms": 0.37, "formation_energy_eV_per_atom": -0.329, "structure_is_by_analogy": true}, {"formula": "Sr4Al5", "space_group": "P6_3/mmc", "share_of_atoms": 0.167, "formation_energy_eV_per_atom": -0.282, "structure_is_by_analogy": true}], "energy_above_that_mixture_meV_per_atom": 20}, "notes_on_the_results": {"notes": ["DFT reaches this structure both by itself and after a learned potential has taken the relaxation's first steps. No distortion of lower symmetry was looked for, except any that an order of spins or orbitals brings, so the crystal may be unstable against one.", "Another structure of this formula, one from Alexandria in space group C2/m, lies 4 meV per atom below the crystal, which counts as a tie, and has nearly the same volume.", "No lower state came from starting with parallel or opposed spins."]}, "run_times": {"relaxation_and_ground_state": ["The learned potential PET-MAD, first guess at the structure, which DFT may not use (12 atoms): 16 s on 4 vCPUs (AMD EPYC).", "r²SCAN single point, 8 runs (12 atoms): from 11 s (128 k-points, light settings) to 23 s (128 k-points, spin-polarised, light settings) on 4 vCPUs (AMD EPYC), summing to 2.5 min.", "r²SCAN single point, 4 runs: from 9 s (12 atoms, 300 k-points) to 17 s (24 atoms, 64 k-points, spin-polarised, light settings) on 16 vCPUs, summing to 48 s.", "r²SCAN relaxation, 2 runs (12 atoms): 11 s (300 k-points, 4 steps) and 14 s (128 k-points, 7 steps) on 16 vCPUs (AMD EPYC).", "r²SCAN relaxation (12 atoms, 54 k-points, 4 steps): 16 s on 4 vCPUs (AMD EPYC).", "r²SCAN single point with band energies (12 atoms, 160 k-points, bands at 160 k-points): 13 s on 16 vCPUs (Intel Xeon).", "Together these used 35 vCPU-minutes."]}}